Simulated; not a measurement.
{"fragment": "CH2", "formula": "CH2", "covered_by": "CO*, 10 in the cell, or 9.8 a nm²", "face": "Ru(0001)", "about": "Part of a network of reactions for the thermal atomic layer deposition of Ru on itself. The slab was cut from the crystal at rev-vdW-DF2's lattice (a = 2.711, c = 4.276 Å), and is 6.4 Å thick, with its lowest 50% of atoms held. In rev-vdW-DF2's tests of this slab with Cl, CO and an adatom, a finer k-mesh than the energies' moved an energy of adsorption by up to 0.01 eV (0.5%), a wider cell (where the site was the same) by 0.01 eV (0.6%), and more held layers by 0.07 eV (3.3%), where the percentages are of those energies' mean size.", "method": "Plane-wave PAW DFT in our DFT code. rev-vdW-DF2 made the structures and vibrations, from starts that learned potentials proposed, and r²SCAN+rVV10, optB88-vdW and RPBE are single points on those structures. optB88-vdW is close kin to rev-vdW-DF2, so their agreement shows little. RPBE has no dispersion, so it binds large fragments too weakly, to the slab and to each other. A star marks what is adsorbed. Energies are electronic, with no zero-point energy unless they say so. PET-MAD ran with D3 dispersion. The slab is Ru64, with its lowest 32 atoms held, in a cell of 1.02 nm² by 22.5 Å, with a dipole correction. Its k-mesh is 2×2 shifted for structures and 3×3 shifted for energies, which are extrapolated from a Gaussian smearing of 0.2 eV. Each energy had a search for lower electronic states. rev-vdW-DF2's also tested for a magnet, and the other methods have spin only where it found one. In a bond or a structure the slab's atoms are marked (s) and the layer's (l), and z is from the slab's highest atom under the layer alone. Atoms count as bonded within 1.22 times the sum of their covalent radii plus 0.1 Å, and hollows of different stacking aren't told apart. Wavenumbers are with the slab held still, so by the reduced mass the stretch of a bond to one of its atoms is too low, by up to about half where that atom is much the lighter. The layer is held still too, so the stretch of a heavy atom's bond to one of its light atoms can be several times too low. The layer's copies are spectators, and whatever the equation names is added to them. Every structure has that same count, which stay whole on the slab but are arranged anew, and its energy is taken against the layer alone, as its own search arranged it, which needn't be the lowest way. What is added can squeeze the spectators into the rest of a small cell, which can cost more than on a wide face at this coverage. Only a metal atom that is added, bare or in a complex, may bond to spectators, and not if one of its ligands is their like. Any other bond to one counts as another species, and so as another step. Whether such a layer would form, or last at a process's temperature, isn't tested here.", "the_layer_alone_in_rev-vdW-DF2": {"copies_by_their_bonds": {"C to 3 Ru": 7, "C to 1 Ru": 3}}, "known_errors": ["Against 9 binding energies of H, O and small molecules on Ru, Rh and Ir, derived from measurements, the mean absolute error was 0.33 eV (29% of the mean size) in rev-vdW-DF2, 0.49 (43%) in r²SCAN+rVV10, 0.33 (29%) in optB88-vdW and 0.29 (25%) in RPBE. In rev-vdW-DF2, all of them were too strong. RPBE's error is mostly that of NH₃ and two alkanes, which it binds too weakly or not at all. In rev-vdW-DF2, 7 differences between them of over 0.2 eV (0.61 on average) were 25% off, and 100% had the right sign. So rev-vdW-DF2 missed our pass mark (0.2 eV and 25%, with differences under 50% off and 85% right in sign). Trends between faces are barely tested. No measured case had a halogen, a precursor or a large ligand, or was on Mo or a compound.", "That check is of clean faces. Among spectators only two values were checked, water's binding among O on Ru and CO's barrier to burning among O on Rh (with 0.44 of a layer, against the measured 0.5), and the mean absolute error was 0.18 eV (20% of the mean size) in rev-vdW-DF2, 0.33 (37%) in r²SCAN+rVV10, 0.18 (21%) in optB88-vdW and 0.27 (30%) in RPBE. These are too few for a pass.", "A lower arrangement may exist. A fragment that is no step's reactant has seldom had such a start.", "Of 161 random states and tops on covered faces, a search twice as long from another seed found one lower by over 0.1 eV for 29 (18%), by 1.12 eV at most, and only a higher one for 25. It found one for 1 of the 2 that had none.", "In 14 random cases with no spin in the narrower cells, VASP's r²SCAN+rVV10 gave the saddles' heights over their two ends within 0.008 eV of this program's on average (1.0% of their mean size), and 0.04 eV at worst."], "search": "The learned potential PET-MAD relaxed 72 starts, and then 32 changes to the lowest. Some were set aside, as it bonded to a spectator (17 starts). Another learned potential relaxed the lowest again. DFT relaxed 4 of the proposed structures.", "reaction": "CH4(g) → CH2* + H2(g)", "its_energy_eV": {"covered": {"rev-vdW-DF2": 0.56, "r²SCAN+rVV10": 0.63, "optB88-vdW": 0.67, "RPBE": 1.38, "range": "0.82 eV, 101% of their mean size (0.11 eV without RPBE)", "signs": "agree"}, "clean": {"rev-vdW-DF2": 0.4, "r²SCAN+rVV10": 0.37, "optB88-vdW": 0.51, "RPBE": 0.94}}, "rise_from_the_clean_face_eV": {"rev-vdW-DF2": 0.16, "r²SCAN+rVV10": 0.26, "optB88-vdW": 0.17, "RPBE": 0.44, "range": "0.28 eV, 109% of their mean size (0.10 eV without RPBE)", "signs": "agree"}, "in_rev-vdW-DF2": {"bonded": "C to 3 Ru; H to 1 Ru", "bonded_on_the_clean_face": "C to 3 Ru; H to 1 Ru", "bonds_to_the_slab_Å": {"C1–Ru(s)": [2.04, 2.04, 2.24], "H3–Ru(s)": [1.9]}, "own_bonds_Å": {"C1–H2": 1.1, "C1–H3": 1.19}, "bader_charge_e": -0.29, "bader_charges_e": {"C1": -0.42, "H2": 0.13, "H3": 0.01}, "work_function_eV": {"the_layer_alone": 6.91, "with_it": 6.79}, "wavenumbers_cm-1": "277 457 562 566 639 829 1460 2127 2956", "to_the_nearest_spectators_Å": ["C1–C(l) 2.76", "C1–C(l) 2.78", "H3–C(l) 3.15"], "structure_Å": "C1 0.00 0.00 1.39; H2 0.37 0.22 2.41; H3 -1.00 -0.58 1.70; Ru(s) -1.42 -0.82 -0.13; Ru(s) 1.26 -0.83 0.02; Ru(s) -0.09 1.51 0.02; C(l) -1.47 2.33 1.44; C(l) 1.29 -2.46 1.44; C(l) -1.45 -3.69 1.53"}, "run_times": ["a search for a fragment's layers with the learned potential PET-MAD (104 atoms): 2,716 s on 16 vCPUs (AMD EPYC).", "anneals by molecular dynamics, and relaxations with a learned potential, and not DFT (84 atoms): 67 s on one shared H100.", "relaxations with a learned potential, and not DFT, 2 runs (84 to 87 atoms): 2 s each on one shared H100.", "rev-vdW-DF2 relaxation of a slab in our DFT code, 8 runs (84 to 87 atoms): 60 to 324 s each on 16 vCPUs (AMD EPYC, Intel Xeon).", "rev-vdW-DF2 single point on a slab in our DFT code, with a search for lower electronic states, 3 runs (84 to 87 atoms): 22 to 274 s each on 16 vCPUs (AMD EPYC).", "a search for a fragment's poses with the learned potential PET-MAD (67 atoms): 78 s on 16 vCPUs (AMD EPYC).", "a search for a fragment's poses among spectators with the learned potential PET-MAD (87 atoms): 375 s on 16 vCPUs (AMD EPYC).", "r²SCAN+rVV10 single point on a slab in our DFT code, with a search for lower electronic states, 2 runs (84 to 87 atoms): 137 to 139 s each on 16 vCPUs (AMD EPYC).", "optB88-vdW single point on a slab in our DFT code, with a search for lower electronic states, 2 runs (84 to 87 atoms): 42 to 146 s each on 16 vCPUs (AMD EPYC, Intel Xeon).", "RPBE single point on a slab in our DFT code, with a search for lower electronic states, 2 runs (84 to 87 atoms): 32 to 93 s each on 16 vCPUs (AMD EPYC, Intel Xeon).", "rev-vdW-DF2 force constants of an adsorbate by finite differences in our DFT code (87 atoms): 557 s on 16 vCPUs (Intel Xeon)."]}